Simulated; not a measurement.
{"formula": "MgScGaO4", "space_group": "Imma", "property": "point defect", "of": {"defect": "Sc on Ga's site"}, "method": {"name": "r²SCAN supercell at one k-point, searched from several starting structures in PBEsol, corrected for its size, and set against HSE06's band edges", "program": "VASP 6.6.1, with our DFT code for the band edges and the permittivity, and pydefect 0.10.1 for the correction"}, "notes": ["Charges from +2 to −2 were calculated, in a supercell of 84 atoms whose images lie 10.3 Å apart. There, at one mean-value k-point, away from Γ, VASP relaxed 15 defect structures with PBEsol, and then, with r²SCAN, the best at each charge that the defect held. A relaxation stops, often at its first step in the second functional, once it is predicted to gain under 4 meV more in the first or 8 meV in the second, and that gain is counted. One that runs out of steps may have up to 50 meV left. The size correction (after Kumagai and Oba) uses a static permittivity of 11.2 to 12.2 by axis.", "Where Sc has a partly filled d or f shell, its levels are less sure, since r²SCAN misplaces such a shell.", "O₂ is taken as no richer than at 1000 K and 1 bar, and all else is at 0 K.", "An electron that might trap itself beside it wasn't sought. Only the nearest neighbours are listed, so longer bonds may be left out. HSE06 often makes so wide a gap too narrow, by a few tenths of an eV or, in the widest, by over 2 eV, so levels may lie further from one edge or both than is given, and one just inside the true gap may be missed. The edges' error also passes into the formation energies of charged states, and of those with a shallow or localised carrier.", "The remaining notes are on the crystal's structure and ground state.", "The gap in r²SCAN is typically 20 to 30% too narrow, by our tests."], "caution": "Some of these results are doubtful; see the notes after them.", "values": {"host_band_gap_eV": 4.78, "stable_charges": [0], "transition_levels": [], "formation_energy_with_fermi_level_at_valence_band_top_eV": {"0": 0.29}, "formation_energy_with_fermi_level_in_mid_gap_eV": 0.29, "growth_for_these_energies": {"favours_the_defect": "most", "chemical_potentials_from_elements_at_0_K_eV": {"Sc": -4.24, "Ga": 0.0}, "in_equilibrium_with": ["the phases into which the crystal would decompose, in its place", "solid MgO from the Materials Project", "solid Sc₂O₃ from the Materials Project", "solid MgGa₂O₄ from OQMD"]}}, "structure": {"cell": {"a": 5.943, "b": 6.068, "c": 8.454}, "sites": [["Mg", "4c", 0.25, 0.25, 0.25], ["Sc", "4a", 0, 0, 0], ["Ga", "4e", 0, 0.25, 0.6293], ["O", "8h", 0, 0.007, 0.2468], ["O", "8i", 0.2435, 0.25, 0.0031]], "relaxed_in": "r²SCAN", "starting_structure": "a calculated one from the Alexandria database"}, "ground_state": {"method": "r²SCAN", "program": "our DFT code", "energy_above_hull_meV_per_atom": 36, "magnetic_order": "none"}, "notes_on_the_results": {"notes": ["Aligned by the mean electrostatic potential, HSE06's valence-band top lies 0.77 eV below r²SCAN's, and its conduction-band bottom 0.38 eV above r²SCAN's, whose gap is 3.63 eV with the supercell's settings. Unless it is said below, a deep level stays put while those edges move, so its depth changes by that edge's shift.", "At a charge of 0, it has 4 O at 2.01 Å, where Ga had 4 O at 1.88 Å. At a charge of +1 the defect has the localised hole. 62% of its orbital is on one O, with 23% in all on two more O nearby. The first O's 2 bonds to Sc, of 2.00 to 2.05 Å, lengthen by between 0.08 and 0.13 Å, and its 2 bonds to Mg, of 2.04 Å, lengthen by between 0.09 and 0.12 Å.", "These energies put the crystal 36 meV per atom above its competing phases of other formulas, so it is taken as level with them, which narrows the chemical potentials' range or fixes them.", "The following capture's numbers are only for information, and aren't settled, since the energy of one of its two charges isn't. At a charge of +1 the defect can capture an electron from the conduction-band bottom, which frees 4.36 eV. The atoms then move, by 1.8 amu^½ Å in mass-weighted distance, and give 1.05 eV to phonons, so the emission peaks at 3.31 eV. Of that relaxation, 0.35 eV is the correction for the cell's size, mostly for the ions' polarisation beyond it. The motion and its forces are only those within the cell. By the forces that set off that motion, the phonons' mean energy is 59 meV, and so the Huang–Rhys factor is 18. That makes the band 0.59 eV wide at half its height in the cold, and 0.65 eV at 300 K. The two states' parabolas cross 2.6 eV up, which is the classical barrier to capture without light. Any error in HSE06's gap passes into these energies.", "A hole traps itself beside it by 0.42 eV, and in the perfect crystal by 0.59 eV, so the defect hardly binds it, and the energy and levels at a charge of +1 aren't counted.", "These numbers aren't settled, and are only for information. With the Fermi level at the valence-band top, the formation energy came out at 0.86 eV at a charge of +2 and −0.13 eV at +1. A localised carrier's energy is from an orbital of the distorted cell without it, and moves with its band edge from r²SCAN to HSE06. Counted from the valence-band top, the runs put the level (+1/0) at 0.42 eV."], "on_the_method": {"known_error": "This sort of defect wasn't checked systematically, but donors' levels deeper than 0.1 eV were 0.4 eV from measured ones on average, and anion vacancies' 0.6 eV; formation energies were 0.5 eV off for Schottky and Frenkel pairs, nearly all in halides, and a like calculation of neutral oxygen vacancies was 0.8 eV off."}}, "run_times": {"this_property": ["Our DFT code, r²SCAN single point (14 atoms, 4×4×4 k-mesh): 8 s on 4 vCPUs (Intel Xeon).", "Our DFT code, HSE06 single point with band energies (14 atoms, 45 k-points, bands at 2 k-points): 18 s on 16 vCPUs (AMD EPYC).", "Our DFT code, r²SCAN single point with band energies (14 atoms, 5×5×5 k-mesh, bands at 4 k-points): 10 s on 4 vCPUs (Intel Xeon).", "Our DFT code, r²SCAN DFPT Γ-point phonons, permittivity and Born charges with their ground state (14 atoms, 4×4×4 k-mesh, further k-points of its own for the field's response): 21 s on 16 vCPUs (AMD EPYC).", "pydefect, finite-size charge corrections, 15 runs: 1 to 3 s each on 4 vCPUs (AMD EPYC), summing to 28 s.", "Its runs, timed or not, include those on the perfect crystal, and any on an element, but not those behind its hull of competing phases."]}}